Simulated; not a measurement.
{"formula": "AgCrTiS4", "space_group": "Cm", "property": "refractive index and optical absorption", "method": {"name": "r²SCAN by independent particles, moved to HSE06's gap, without excitons, local fields, phonons or spin–orbit coupling", "program": "dft", "known_error": "We have no test on magnets, and in our tests on 54 other crystals with direct gaps over 1.2 eV, it missed the refractive index measured below the gap by 3% on average."}, "notes": ["HSE06 can open a false gap in a magnetic chalcogenide, pnictide or intermetallic compound of V, Cr, Fe, Co or Ni that is really a metal, or make a real gap far too wide: in one of our tests three times the measured one.", "The onsets share the error of HSE06's gap. In our tests on 44 magnetic insulators of 3d metals, HSE06 missed the measured gap, mostly an edge of absorption, by 0.7 eV on average, and was usually too wide.", "The remaining notes are on the crystal's structure and ground state.", "r²SCAN can choose the wrong magnetic order, or give one to a crystal that really has none."], "caution": "Some of these results are doubtful; see the notes after them.", "values": {"refractive_index_at_long_wavelengths": 3.43, "electronic_permittivity": 11.7, "refractive_index_at_589_nm": 3.59, "refractive_index_at_589_nm_by_polarisation": {"along b": 3.22, "at 53° from a": 3.34, "at 28° from c": 4.17}, "birefringence_at_long_wavelengths": 0.359, "birefringence_at_589_nm": 0.949, "abbe_number": null, "onset_of_direct_absorption_at_1_per_μm_eV": 1.16, "onset_above_band_gap_eV": 0.15, "onset_of_direct_absorption_at_10_per_μm_eV": 1.4, "direct_absorption_at_589_nm_per_μm": 28, "efficiency_of_an_ideal_solar_cell_0.5_μm_thick_by_direct_absorption_percent": 28.6}, "structure": {"cell": {"a": 14.007, "b": 3.484, "c": 5.982, "beta": 114.79}, "sites": [["Ag", "2a", 0, 0, 0], ["Cr", "2a", 0.2523, 0, 0.2697], ["Ti", "2a", 0.7474, 0, 0.7314], ["S", "2a", 0.1362, 0, 0.48], ["S", "2a", 0.3532, 0, 0.0296], ["S", "2a", 0.6485, 0, -0.0042], ["S", "2a", 0.8617, 0, 0.5324]], "relaxed_in": "r²SCAN", "starting_structure": "a calculated one from the Materials Project"}, "ground_state": {"method": "r²SCAN", "program": "dft", "energy_above_hull_meV_per_atom": 13, "magnetic_order": "antiferromagnetic"}, "notes_on_the_results": {"notes": ["Every transition is moved up by 0.52 eV, which makes the least direct gap 1.03 eV, as in HSE06. The band gap in HSE06 is 1.01 eV, and without phonons nothing is absorbed between the two.", "The transition across r²SCAN's least direct gap is weak: its Kane energy 2|p|²/m is 0.12 eV, as a mean over polarisations. The first transition at that point whose mean Kane energy is 1 eV or more lies 0.97 eV higher.", "Some polarisation reaches 1 per μm at 1.06 eV, and at 1.37 eV all of them do, a spread of 0.31 eV. The first polarisation lies at 57° from c and the last at 23° from a, 81° apart.", "Up to 8 eV, the mean ε₂, smoothed, has peaks of 9.5 at 2.3 eV, 9.1 at 2.8 eV and 10 at 3.6 eV.", "Light of 589 nm lies above the direct gap, so the index there is the real part of a complex one, which we haven't tested and which can change fast with the wavelength. The mean index doesn't rise from 656 nm to 486, where it is 3.83 and 3.01, so it has no Abbe number.", "Sunlight (AM1.5G) offers 47.6 mA/cm² above the band gap of 1.01 eV, of which a film 500 nm thick on a mirror, with no reflection at its front, absorbs 43.3. With only the radiative loss of a perfect absorber with that gap, a film's efficiency would be 28.6%. That is as uncertain as the absorption near the edge.", "The shift exceeds the gap that it corrects, so the strength of the absorption near the edge is uncertain. Where that absorption is strong, the index is uncertain too, even at long wavelengths. In a magnet one shift for all transitions is crude, and those within an ion's own shell, which colour many such crystals, are missing.", "The remaining notes are on the crystal's structure and ground state.", "Another structure of this formula, one from the Materials Project in space group I2_12_12_1, lies 9 meV per atom below the crystal.", "Without a U, the gap in r²SCAN of a compound with moments on an open d shell can be several times too narrow."]}, "run_times": {"this_property": ["HSE06 single point with band energies (14 atoms, 36 k-points, bands at 5 k-points, spin-polarised): 73 s on 16 vCPUs (AMD EPYC).", "r²SCAN single point with independent-particle optics, 2 runs (14 atoms, 288 k-points, spin-polarised): 98 s (1 k-point for the optics, 40 empty bands) and 19 min (73 empty bands) on 16 vCPUs (AMD EPYC).", "Together these used 5.8 vCPU-hours."]}}